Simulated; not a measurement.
{"formula": "Ba3PuRe2N8", "space_group": "P-3m1", "property": "magnetic ordering temperature, exchange couplings and magnons", "method": {"name": "r²SCAN fit to collinear orders' energies, with a classical Monte Carlo", "program": "The DFT code and UppASD 6.0.2", "known_error": "Our tests had too few crystals with such spins to give its error."}, "notes": ["These values belong to the calculated collinear order, which may well not be the real one, and another order would have others.", "The couplings are from the energies of collinear orders, with the relaxed crystal held. 6 runs were made, in cells of up to 28 atoms. The k-meshes have 45 to 50 points.", "The Curie–Weiss temperature is much rougher than an ordering temperature, and can have the wrong sign where couplings compete.", "With the same couplings, quantum spins S would have mean-field and Curie–Weiss temperatures (S + 1)/S times as large as these classical ones.", "The remaining notes are on the crystal's structure and ground state.", "A partly filled 5f shell has several states in r²SCAN, and a calculation can end in one that is up to 0.1 eV per atom above the lowest, with another gap and another ranking of the magnetic orders.", "r²SCAN puts the filled 5f levels of plutonium too high and the empty ones too low, so the real gap may be much wider than r²SCAN's.", "r²SCAN can choose the wrong magnetic order, or give one to a crystal that really has none."], "caution": "Some of these results are doubtful; see the notes after them.", "structure": {"cell": {"a": 6.078, "c": 7.771}, "sites": [["Ba", "1a", 0, 0, 0], ["Ba", "2d", "1/3", "2/3", 0.3281], ["Pu", "1b", 0, 0, 0.5], ["Re", "2d", "1/3", "2/3", 0.7703], ["N", "2d", "1/3", "2/3", 0.9956], ["N", "6i", 0.1708, 0.8292, 0.6856]], "relaxed_in": "r²SCAN", "starting_structure": "a calculated one from the Alexandria database"}, "values": {"neel_temperature_K": null}, "ground_state": {"method": "r²SCAN", "program": "dft", "energy_above_hull_meV_per_atom": 0, "magnetic_order": "antiferromagnetic", "kind_of_order_is_decided_in_this_method": false}, "notes_on_the_results": {"notes": ["Because of the f moments of Pu, none of the figures below is given as a value.", "They are fitted to E = −Σ J e·e over pairs of unit vectors, so a positive J favours parallel spins. There are 2 couplings, out to 7.8 Å, which take in those of longer bonds. The fit misses the energies by 0.03 meV per spin, where those energies span 0.65 meV per spin. So large a misfit could hide weak couplings that matter, so the results are rough. The spins are Pu 4.0 μB, by the orders' net moments. Spin–orbit coupling is left out, and the functional describes the f moments of Pu badly, so what follows may be far from the truth.", "The chief couplings in meV, each with the first atom's number of such neighbours and how their spins lie: Pu–Pu −0.10 (6 at 6.08 Å, 67% opposed), +0.13 (2 at 7.77 Å, parallel).", "All of one atom's couplings add up to: Pu +0.46 meV. In such a sum each counts as positive where it favours this order. In the model, parallel spins lie 0.38 meV per spin above this order, with the structure held.", "Cooled in UppASD, the model ends in a spiral or canted state, 0.05 meV per spin below this order. That gain is 17.3% of the cooled state's energy. In that state the Pu–Pu pairs at 6.08 Å that are parallel in this order have a mean cosine of −0.50, and the Pu–Pu pairs at 6.08 Å that are opposed in this order have a mean cosine of −0.50. The gain is under twice what the fit misses its own energies by, so it doesn't show which state is really lower.", "In a classical Monte Carlo (UppASD) the cooled state orders at 1.2 K, against 2.1 K in mean field. That state isn't the collinear order that was calculated. The Curie–Weiss temperature is −1.2 K for these classical spins.", "The remaining notes are on the crystal's structure and ground state.", "The ground state's moments on plutonium are the spins alone, without the orbital moments that spin–orbit coupling brings. The real moments on plutonium, and their order, may be quite different, or they may vanish.", "The magnetic order is undecided, since the lowest states are too close to rank with confidence.", "The gap depends on the order: in r²SCAN and on the same k-points, another state, with a net moment of 4.0 μB per formula unit, has a gap that is 0.14 eV narrower."]}, "run_times": {"this_property": ["r²SCAN single point, 6 runs (28 atoms, spin-polarised): from 19 s (50 k-points) to 89 s (48 k-points) on 16 vCPUs (Intel Xeon), summing to 5.7 min.", "UppASD, classical Heisenberg Monte Carlo temperature scan with the model's ground state (2 spins and 8 couplings per cell, supercells of some thousands of spins): 28 s on 16 vCPUs (AMD EPYC).", "Together these used 99 vCPU-minutes."]}}